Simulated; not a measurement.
{"formula": "CrCoNi6", "space_group": "Amm2", "property": "Bader charges", "method": {"name": "r²SCAN, with Bader's analysis of the density", "program": "our DFT code", "known_error": "In our tests on over 100 crystals, our DFT code's and VASP's mean charges of an element differed by 0.01 e in the median, and by about 0.3 e at most, in perchlorates, where our DFT code's match a calculation with all the electrons."}, "notes": ["Sites are numbered by element in the order of the structure's list, and are given only where an element's atoms differ by 0.05 e or more.", "A Bader charge is not an oxidation state: in a salt it's usually smaller, and in an alloy it also counts how the atoms share the space.", "Our own script averages the atoms' charges, and gives any maximum of the density on a bond between two like atoms of a non-metal or metalloid to those atoms.", "Electrons between the atoms, as in an electride, count as an atom's unless the density has a maximum there.", "The remaining notes are on the crystal's structure and ground state.", "r²SCAN puts the magnetic metals Cr, Fe and Co too low in energy beside many of their compounds, so one that has been made can seem unstable, most of all where that element is among its competing phases.", "r²SCAN can give a metal moments that are too large, or that the real one lacks, and can choose the wrong order."], "values": {"mean_charges_e": {"Cr": 0.83, "Co": 0.06, "Ni": -0.15}, "charges_of_unlike_sites_e": {"Ni1": -0.01, "Ni2": -0.16, "Ni3": -0.18, "Ni4": -0.18}, "mean_basin_volumes_Å3": {"Cr": 9.6, "Co": 10.8, "Ni": 11.0}}, "structure": {"cell": {"a": 3.508, "b": 7.069, "c": 6.961}, "sites": [["Cr", "2a", 0, 0, 0], ["Co", "2b", 0.5, 0, 0.2535], ["Ni", "2a", 0, 0, 0.499], ["Ni", "2b", 0.5, 0, 0.7486], ["Ni", "4d", 0, 0.2492, 0.2499], ["Ni", "4e", 0.5, 0.252, 1.0001]], "relaxed_in": "r²SCAN", "starting_structure": "a calculated one from the Alexandria database"}, "ground_state": {"method": "r²SCAN", "program": "our DFT code", "energy_above_hull_meV_per_atom": 52, "magnetic_order": "ferrimagnetic"}, "run_times": {"this_property": ["Our DFT code, r²SCAN single point with Bader charges (8 atoms, 1,008 k-points, spin-polarised): 89 s on 16 vCPUs (AMD EPYC)."]}}